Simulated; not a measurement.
{"formula": "SrLaZn4", "space_group": "Pmmm", "property": "orbital make-up of the electronic states", "method": {"name": "r²SCAN, with Löwdin's projections of the states", "program": "our DFT code", "known_error": "In our tests on 61 crystals, our DFT code and VASP agreed within 0.05 eV on a centre and 1 point on a share nine times in ten, but another choice of orbitals often changes a share by 10 to 60% of itself, and typically moves a centre by 0.1 eV, or by 0.3 for an early metal's d and 0.7 for a metal's p."}, "notes": ["Our DFT code projects the states on free atoms' orbitals, made orthogonal by Löwdin's method, and our own script averages over energy, so counts and shares are approximate.", "A shell's centre is the mean energy of the middle 80% of its filled states, over all its element's atoms, and its marks are the means around their 10% and 90% points. Its count includes its share of the bonds, so a formally empty shell has one too.", "In our tests against measurement (in arXiv:1505.05245 and arXiv:2007.11150), r²SCAN put the d states of Zn and Cd 1.6 to 3.2 eV too high.", "Energies are from the Fermi level, and states are counted down to −12 eV, or −17 for La 5d and Zn 3d. A shell may have gaps between its marks, so its centre is a mean and needn't be a level. Weight in a distant band can pull a mark far out, and the centre too.", "Densities of states are of both spins, and are converged to about 5%, except beside narrow peaks and in dips. Those at the Fermi level are averaged over about 0.1 eV, so beside a steep edge they take in its tail.", "The empty d shell of Sr is projected on for the shares, and not for the counts.", "The d shells of Sr and La are wide enough to take in part of the neighbours' states, so their weight in the filled states and at the Fermi level can be too high.", "The f shell of La is empty in the free atom, so its count is mixed in from other states, and its weight in the filled states and at the Fermi level depends much on the projection."], "caution": "Some of these results are doubtful; see the notes after them.", "values": {"filled_shells": {"La 5d": {"electrons_per_atom": 2.8, "centre_eV": -1.7, "lower_mark_eV": -5.3, "upper_mark_eV": -0.2}, "La 4f": {"electrons_per_atom": 0.2, "centre_eV": -1.08, "lower_mark_eV": -4.5, "upper_mark_eV": -0.1}, "Zn 3d": {"electrons_per_atom": 10.0, "centre_eV": -7.3, "lower_mark_eV": -7.6, "upper_mark_eV": -7.0}}, "states_at_the_fermi_level_per_eV_per_atom": 0.89, "mean_states_per_eV_per_atom_in_ranges_from_the_fermi_level": {"−1.5 to 0 eV": 0.57, "−0.3 to 0 eV": 0.81, "0 to 0.3 eV": 0.86, "0 to 1.5 eV": 0.67}, "shares_at_the_fermi_level_percent": {"La 5d": 34, "Sr 4d": 18, "La 4f": 3, "Zn 3d": 1, "the rest": 43}, "states_at_the_fermi_level_per_eV_per_atom_of_its_element": {"Sr 4d": 0.98, "La 5d": 1.83, "La 4f": 0.17, "Zn 3d": 0.009}}, "structure": {"cell": {"a": 4.071, "b": 4.515, "c": 7.827}, "sites": [["Sr", "1a", 0, 0, 0], ["La", "1g", 0, 0.5, 0.5], ["Zn", "2s", 0.5, 0, 0.3357], ["Zn", "2t", 0.5, 0.5, 0.1701]], "relaxed_in": "r²SCAN", "starting_structure": "a calculated one from the Alexandria database"}, "ground_state": {"method": "r²SCAN", "program": "our DFT code", "energy_above_hull_meV_per_atom": 23, "magnetic_order": "none"}, "notes_on_the_results": {"notes": ["Within 1.5 eV of the Fermi level the density of states, per eV and atom and averaged over about 0.1 eV, is highest (0.91) at +0.05 eV. Within 1.5 eV of the Fermi level it is lowest (0.26) at the lower end of that range.", "The rest of the states lies in shells that aren't named, such as most elements' outer s, or in no orbital, as between the atoms. At the Fermi level it is so large that the named shells are a poor description. Most metals' empty p shells aren't projected on, so their neighbours' counts and shares take in part of that weight.", "The remaining notes are on the crystal's structure and ground state.", "Another structure of this formula, one built by analogy with a form of SrErZn₄, in space group P6/mmm, lies 22 meV per atom below the crystal."]}, "run_times": {"this_property": ["Our DFT code, r²SCAN single point with density of states, 2 runs (6 atoms, 360 k-points, 2,160-point k-mesh for the density of states): 15 s each on 16 vCPUs (AMD EPYC).", "Of these, the runs added for the analysis of the shells (methods run: r²SCAN) used 4.0 vCPU-minutes.", "Of these, the runs added for the analysis of the Fermi level (methods run: r²SCAN) used 4.0 vCPU-minutes.", "A calculation may also rest on runs that weren't added for it."]}}